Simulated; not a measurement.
{"formula": "Ag3B6O10I", "space_group": "Pnma", "property": "orbital make-up of the electronic states", "method": {"name": "r²SCAN, with Löwdin's projections of the states", "program": "our DFT code", "known_error": "In our tests on 61 crystals, our DFT code and VASP agreed within 0.05 eV on a centre and 1 point on a share nine times in ten, but another choice of orbitals often changes a share by 10 to 60% of itself, and typically moves a centre by 0.1 eV, or by 0.3 for an early metal's d and 0.7 for a metal's p."}, "notes": ["Our DFT code projects the states on free atoms' orbitals, made orthogonal by Löwdin's method, and our own script averages over energy, so counts and shares are approximate.", "A shell's centre is the mean energy of the middle 80% of its filled states, over all its element's atoms, and its marks are the means around their 10% and 90% points. Its count includes its share of the bonds, so a formally empty shell has one too.", "What a shell has below the lowest energy that is counted, as in the 2s bands of N, O and F, is left out, so its count can be short.", "Energies are from the valence-band top, and states are counted down to −12 eV. A shell may have gaps between its marks, so its centre is a mean and needn't be a level. Weight in a distant band can pull a mark far out, and the centre too.", "The shares of the highest filled and the lowest empty state are means over any states that are degenerate with them. Those within 0.3 eV can differ, since a flatter band nearby can outweigh that state.", "These states are calculated without spin–orbit coupling, which would split I 5p.", "The remaining notes are on the crystal's structure and ground state.", "r²SCAN puts Cu's and Ag's filled d levels too high, so such a compound's gap is typically 0.8 to 1.5 eV too narrow, and can close."], "caution": "Some of these results are doubtful; see the notes after them.", "values": {"filled_shells": {"Ag 4d": {"electrons_per_atom": 9.9, "centre_eV": -2.12, "lower_mark_eV": -3.7, "upper_mark_eV": -0.9}, "B 2p": {"electrons_per_atom": 1.1, "centre_eV": -6.47, "lower_mark_eV": -8.8, "upper_mark_eV": -3.5}, "O 2p": {"electrons_per_atom": 4.9, "centre_eV": -4.46, "lower_mark_eV": -8.9, "upper_mark_eV": -1.5}, "I 5p": {"electrons_per_atom": 5.2, "centre_eV": -1.88, "lower_mark_eV": -4.0, "upper_mark_eV": -0.2}}, "shares_within_0.3_eV_of_the_valence_band_top_percent": {"Ag 4d": 47, "I 5p": 36, "O 2p": 14, "B 2p": 1, "the rest": 2}, "shares_within_0.3_eV_of_the_conduction_band_bottom_percent": {"I 5p": 16, "Ag 4d": 6, "O 2p": 5, "B 2p": 1, "the rest": 71}, "shares_of_the_highest_filled_state_percent": {"Ag 4d": 45, "I 5p": 31, "O 2p": 21, "B 2p": 1, "the rest": 2}, "shares_of_the_lowest_empty_state_percent": {"I 5p": 16, "Ag 4d": 7, "O 2p": 4, "B 2p": 1, "the rest": 73}}, "structure": {"cell": {"a": 12.815, "b": 9.752, "c": 8.418}, "sites": [["Ag", "4c", 0.1149, 0.25, 0.0232], ["Ag", "8d", 0.0507, 0.1085, 0.3151], ["B", "4c", 0.1698, 0.25, 0.6268], ["B", "4c", 0.4732, 0.25, 0.8126], ["B", "8d", 0.1946, 0.618, 0.309], ["B", "8d", 0.2344, 0.0137, 0.5615], ["O", "4c", 0.0771, 0.25, 0.7228], ["O", "4c", 0.2637, 0.25, 0.7387], ["O", "8d", 0.0808, 0.6296, 0.3268], ["O", "8d", 0.1751, 0.1273, 0.5254], ["O", "8d", 0.213, 0.5065, 0.2013], ["O", "8d", 0.2443, 0.5959, 0.4618], ["I", "4c", 0.4124, 0.25, 0.3617]], "relaxed_in": "r²SCAN", "starting_structure": "a measured one from the Crystallography Open Database"}, "ground_state": {"method": "r²SCAN", "program": "our DFT code", "energy_above_hull_meV_per_atom": 0, "magnetic_order": "none"}, "notes_on_the_results": {"notes": ["The rest of the states lies in shells that aren't named, such as most elements' outer s, or in no orbital, as between the atoms. At the conduction-band bottom it is so large that the named shells are a poor description. Most metals' empty p shells aren't projected on, so their neighbours' counts and shares take in part of that weight."]}, "run_times": {"this_property": ["Our DFT code, r²SCAN single point with density of states (80 atoms, 3×3×3 k-mesh, 210-point k-mesh for the density of states): 8.2 min on 16 vCPUs (Intel Xeon)."]}}